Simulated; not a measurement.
{"formula": "Cu2CdSnSe2S2", "space_group": "C2", "property": "point defect", "of": {"defect": "Dy on Cd's site"}, "method": {"name": "HSE06 supercell at one k-point, with the atoms held where r²SCAN left them after a search in PBEsol, and corrected for its size, with the 4f electrons of Dy held in the core, as many as Dy³⁺ has", "program": "VASP 6.6.1, with our DFT code for the band gap and the permittivities, and pydefect 0.10.1 for the correction", "known_error": "This sort of defect wasn't checked systematically, but donors' levels deeper than 0.1 eV were 0.3 eV from measured ones on average, and anion vacancies' 0.5 eV; any level at which the 4f shell of Dy gains or loses an electron is missing, and so is any charge that needs one."}, "notes": ["VASP then ran HSE06 on three of the defect's structures and on the perfect cell, with the atoms held. Those are the states that were stable in r²SCAN or might become so, and the hybrid hasn't tested any other charge. The valence-band top is the perfect cell's highest level, moved by r²SCAN's step from its k-point to the true top, and the gap of 0.9 eV is HSE06's by our DFT code. These values leave out spin–orbit coupling, which hardly changes the ground state's gap.", "The 4f electrons of Dy are held in the core, so any band edge, level or trapping that they would bring is left out.", "A shallow level's depth isn't the hybrid's own, since the model takes its mass and permittivity from the study in r²SCAN.", "The remaining notes are on the crystal's structure and ground state.", "r²SCAN puts Cu's and Ag's filled d levels too high, so such a compound's gap is typically 0.6 to 1.1 eV too narrow, and can close."], "caution": "Some of these results are doubtful; see the notes after them.", "values": {"host_band_gap_eV": 0.86, "stable_charges": [1, 0], "transition_levels": [{"charges": "+1/0", "above_valence_band_eV": 0.86, "below_conduction_band_eV": 0.0, "kind": "shallow donor"}]}, "structure": {"cell": {"a": 12.514, "b": 5.706, "c": 5.722, "beta": 116.73}, "sites": [["Cu", "4c", 0.2497, 0, 0.7203], ["Cd", "2a", 0, 0.992, 0], ["Sn", "2b", 0, 0.5105, 0.5], ["Se", "4c", 0.143, 0.2598, 0.8858], ["S", "4c", 0.1374, 0.7453, 0.3945]], "relaxed_in": "r²SCAN", "starting_structure": "a calculated one from the Open Quantum Materials Database"}, "ground_state": {"method": "r²SCAN", "program": "our DFT code", "energy_above_hull_meV_per_atom": 16, "magnetic_order": "none"}, "notes_on_the_results": {"notes": ["Charges from +1 to −1 were calculated, in a supercell of 48 atoms whose images lie 10.6 Å apart. There, at one mean-value k-point, away from Γ, VASP relaxed eleven defect structures with PBEsol, and then, with r²SCAN, the best at each charge that the defect held. A relaxation stops, often at its first step in the second functional, once it is predicted to gain under 4 meV more in the first or 8 meV in the second, and that gain is counted. One that runs out of steps may have up to 50 meV left. The size correction (after Kumagai and Oba) uses a static permittivity of 12.2 to 12.8 by axis, from our DFT code's perturbation theory with r²SCAN. That functional gives this crystal a direct gap of only 0.12 eV, so the permittivity is a rough one, from a coarse k-mesh that avoids the points of high symmetry.", "As the Fermi level rises through the gap, the defect's charge goes from +1 to 0. (+1/0) is shallow: no deeper state of its electron was found, and a hydrogen-like model with a calculated band mass of 0.091 free-electron masses binds it by under 0.01 eV. No negative state was found to be stable in the gap.", "Counting from the valence-band top, the study from r²SCAN's energies, in the same gap, has (+1/0) shallow, under 0.01 eV from the conduction-band bottom by a hydrogen-like model.", "At a charge of +1, it has 2 S at 2.62 Å and 2 Se at 2.74 Å, where Cd had 2 S at 2.56 Å and 2 Se at 2.65 Å.", "These further numbers aren't settled. Another state at a charge of 0 isn't counted, since a carrier has a wide orbital, which in so small a cell gains too much by exchange with itself. If it is counted, then by HSE06's own states, at +1 and 0, (+1/0) lies 0.62 eV inside the conduction band. The energy of so spread an electron depends on the cell. At its one k-point, the perfect crystal's lowest empty level lies 1.02 eV above the conduction-band bottom, and the electron gains up to 0.12 eV by exchange with itself.", "With so narrow a gap in r²SCAN the bands are far from parabolic, so the band mass is rough, and so is a shallow level's depth. Only the nearest neighbours are listed, so longer bonds may be left out."]}, "run_times": {"this_property": ["Our DFT code, r²SCAN single point (8 atoms, 48 k-points): 10 s on 4 vCPUs (AMD EPYC).", "Our DFT code, HSE06 single point with band energies, 2 runs (8 atoms, 75 k-points): 2.0 min (bands at 1 k-point) and 2.0 min (bands at 5 k-points) on 16 vCPUs (AMD EPYC).", "Our DFT code, HSE06 single point (8 atoms, 75 k-points): 82 s on 16 vCPUs (AMD EPYC).", "Our DFT code, r²SCAN single point with band energies (8 atoms, 5×5×5 k-mesh, bands at 4 k-points): 16 s on 4 vCPUs (AMD EPYC).", "Our DFT code, r²SCAN DFPT permittivity and Born charges with their ground state (8 atoms, 48 k-points): 2.9 min on 16 vCPUs (AMD EPYC).", "Our DFT code, r²SCAN DFPT Γ-point phonons with their ground state (8 atoms, 48 k-points): 16 min on 16 vCPUs (AMD EPYC).", "pydefect, finite-size charge corrections, 11 runs: 2 s each on 4 vCPUs (AMD EPYC), summing to 22 s.", "Its runs, timed or not, include those on the perfect crystal, and the semilocal search for the defect's structures."]}}